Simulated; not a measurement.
{"formula": "Ag5CuF8", "space_group": "I-4", "property": "effective masses", "method": {"name": "r²SCAN without spin–orbit coupling or phonons, as the bare bands' conductivity masses, averaged over each edge's carriers at 300 K", "program": "The DFT code and BoltzTraP2 26.3.1", "known_error": "We have no test on magnets or on bands as narrow as its electrons' and holes', whose masses depend strongly on the functional, and whose real carriers often hop as small polarons."}, "notes": ["A carrier's mass is the harmonic mean over directions.", "The distance to the next band is the least at one k-point, among the states within 0.1 eV of the edge.", "A density-of-states mass is that of one band with both spins which would hold as many carriers.", "The moments are held in their order, which a real crystal may have lost at 300 K. Another order, even of nearly the same energy, can halve or double a heavy mass.", "Coordinates of k are in the reciprocal axes of the conventional cell.", "The remaining notes are on the crystal's structure and ground state.", "r²SCAN can choose the wrong magnetic order, or give one to a crystal that really has none."], "caution": "Some of these results are doubtful; see the notes after them.", "values": {"electron_mass_mₑ": 13, "electron_masses_by_direction_mₑ": {"in the ab plane": 12, "along c": 14}, "electron_density_of_states_mass_mₑ": 9.8, "effective_density_of_conduction_states_at_300_K_per_cm3": 7.7e+20, "conduction_bottom_at": "zone-boundary point k = (0, 0, 1)", "distance_to_the_next_conduction_band_of_its_spin_eV": 1.02, "distance_to_the_conduction_bottom_of_the_other_spin_eV": 0.92, "hole_mass_mₑ": 3.9, "hole_masses_by_direction_mₑ": {"in the ab plane": 3.0, "along c": 10}, "hole_density_of_states_mass_mₑ": 2.7, "effective_density_of_valence_states_at_300_K_per_cm3": 1.1e+20, "valence_top_at": "Γ", "distance_to_the_next_valence_band_of_its_spin_eV": 0.23, "distance_to_the_valence_top_of_the_other_spin_eV": 0.28}, "structure": {"cell": {"a": 6.758, "c": 8.011}, "sites": [["Ag", "2a", 0, 0, 0], ["Ag", "8g", 0.0813, 0.2405, 0.6203], ["Cu", "2c", 0, 0.5, 0.25], ["F", "8g", 0.0495, 0.2252, 0.283], ["F", "8g", 0.0668, 0.3061, 0.9489]], "relaxed_in": "r²SCAN", "starting_structure": "a calculated one from the Alexandria database"}, "ground_state": {"method": "r²SCAN", "program": "dft", "energy_above_hull_meV_per_atom": 23, "magnetic_order": "ferromagnetic", "kind_of_order_is_decided_in_this_method": false}, "notes_on_the_results": {"notes": ["The gap of these bands, 0.42 eV, is well under HSE06's, 1.51, but HSE06 can overstate the gaps of such compounds, so either may be the nearer.", "The real crystal may be a metal, without these band edges.", "The remaining notes are on the crystal's structure and ground state.", "The magnetic order is undecided, since the lowest states are too close to rank with confidence.", "The gap depends on the order: in r²SCAN and on the same k-points, another state, with opposed spins and no net moment, has a gap that is 0.12 eV wider.", "Without a U, the gap in r²SCAN of a compound with moments on an open d shell can be several times too narrow."]}, "run_times": {"this_property": ["r²SCAN single point with band energies, 4 runs (14 atoms, 192 k-points, spin-polarised): from 25 s (bands at 46 k-points) to 56 s (bands at 320 k-points) on 16 vCPUs (AMD EPYC), summing to 2.9 min.", "BoltzTraP2, band interpolation and Boltzmann transport (14 atoms, 8 bands, 249 irreducible k-points): 6 s on 4 vCPUs (Intel Xeon).", "Together these used 46 vCPU-minutes."]}}